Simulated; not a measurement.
{"molecule": "IrF3(OH)", "what": "How trifluoro(hydroxo)iridium ionises, takes up an electron and breaks into ions, in the gas", "formula": "HF3IrO", "ligands": {"OH": "hydroxo"}, "about": "Each species is calculated as one molecule in vacuum, in its lowest form found. Molecules are chosen to fill series, and some have never been made.", "series": ["The ions of MF3(OH), in the gas", "The ions of IrF3X, in the gas", "The ions of IrFₙ(OH), in the gas", "Ions by the loss of F from MF3(OH), in the gas", "Ions by the loss of F from IrF3X, in the gas", "Ions by the loss of F from IrFₙ(OH), in the gas", "Ions by the loss of OH from MF3(OH), in the gas", "Ions by the loss of X from IrF3X, in the gas", "Ions by the loss of OH from IrFₙ(OH), in the gas"], "method": {"program": "PySCF 2.15.1, with density fitting. Our own code converges most of its orbitals, by direct minimisation, moves the atoms, and does some of its sums in a faster order.", "structures": "Relaxed in ωB97X-D3(BJ) and def2-TZVP (def2-SVP on C and H past 12 atoms), with core potentials beyond Kr, and with diffuse s and p functions for an anion. Differences of its forces gave the harmonic vibrations. Hirshfeld's charges and spins rest on spherical, spin-restricted Hartree–Fock atoms in their ground configurations, with fractional fillings.", "search": "A neutral's shapes, conformers and spins were searched with the learned potential OrbMol-v2, and then with DFT. Each ion was relaxed in its likely spins, first in def2-SVP, from the neutral's structure, from forms that the potential proposed and, with up to 8 atoms, from stretched and bent ones. It's the lowest form that any start reached, even if its bonds changed. Other isomers weren't searched for, and may lie lower.", "energies": "Differences of single points on those structures, with all electrons and scalar relativity (X2C), in x2c-TZVPPall with diffuse s, p and d functions (on H, x2c-TZVPall with a diffuse s). Each electronic state is the lowest found in ωB97X-D3(BJ), and the other methods start from it. Open shells are unrestricted, and so is a singlet where that was found to lower it. The main method is ωB97M-V, whose VV10 term is added after convergence, and B2GP-PLYP is a double hybrid. Each species has the spin that is lowest in ωB97M-V, unless all three other functionals put another lower. PBE0, and r²SCAN more so, tend to spread a hole or an extra electron too widely, which makes such ions too stable. An anion counts only if it holds its electron, in ωB97M-V and at its own structure, since the energy of one that doesn't depends on the basis.", "CCSD(T)": "On BHandHLYP's determinant of the same state, in x2c-QZVPPall with diffuse s to f functions (on H, x2c-TZVPPall with diffuse s and p). The empty orbitals are cut to the natural ones with fillings over about 10⁻⁴, and MP2 adds the rest. The valence is correlated, with the outer core of groups 1 to 12 and the filled d shell of groups 13 and 14. It isn't extrapolated to a complete basis.", "shared_terms": "Every method's value includes the same spin–orbit shift, from two-component X2C with Boettger's screening, in a split-valence basis, with 30% exact and 70% non-collinear Slater exchange, whose spin part is scaled where a transition metal's spin would otherwise change. In tests that scaling itself lowered a state by up to 0.14 eV (2% of an ionisation energy), and which states had it isn't recorded. The shift can also miss much of a degenerate level's lowering, which matters most in small radicals of heavy metals. Adiabatic values and thresholds are for 0 K, with the same unscaled zero-point energies. Vertical ones have none. An affinity is positive where the anion lies below the neutral.", "neutrals_whose_search_was_refined_in_PBE0-D3(BJ)_in_dft": ["IrF3", "OH"]}, "checks_against_measurements": ["On 24 measured vertical ionisation energies of transition metals' compounds (d⁰ and d¹⁰ halides and oxides, metallocenes and two carbonyls), ωB97M-V is off by a mean of 0.22 eV (2.3%), which passes the limit of 5% that was set beforehand, as do its trends. It had no case like this one, so this counts as unchecked.", "On 23 measured adiabatic ionisation energies of transition metals' compounds (small oxides, carbonyls, Cp compounds and three monofluorides), ωB97M-V is off by a mean of 0.22 eV (2.9%), which passes the limit of 5% that was set beforehand, as do its trends. It had no case like this one, so this counts as unchecked.", "On 36 measured adiabatic electron affinities of transition metals' compounds (mostly oxides and carbonyls, with only two halides), ωB97M-V is off by a mean of 0.20 eV (9.8%), which passes the limit of 12% that was set beforehand, as do its trends. It had no case like this one, so this counts as unchecked.", "On 14 measured vertical detachment energies (two thirds of them of metal halides' closed-shell anions), ωB97M-V is off by a mean of 0.13 eV (2.7%), but that is too few to judge. It gave no value for 1 more. Its mean signed error is -2.0%, and its largest is 0.22 eV. Its differences between related molecules are 17% off, and 5 of the 5 that are clearly not zero have the right sign. The other methods' mean errors are PBE0-D3(BJ) 11.1% on 14, r²SCAN-D4 15.0% on 14, B2GP-PLYP-D3(BJ) 5.4% on 14, CCSD(T) 1.2% on 14.", "On 16 measured thresholds of dissociative ionisation (of halomethanes, three hydrides and three carbonyls), ωB97M-V is off by a mean of 0.25 eV (2.1%), which passes the limit of 3% that was set beforehand, as do its trends. It had no case like this one, so this counts as unchecked.", "Vertical affinities and the other thresholds have no check of their own."], "check_of_the_search": "120 of these molecules, of up to 25 atoms, were drawn at random and calculated again from other starts, with twice the search. Of 63 main-group ones, 59 kept their ionisation energies and adiabatic affinity within 0.05 eV (about 0.5% of an ionisation energy), and in 1 a value changed by over 0.2 eV or only one search found the ion. Of 57 with a transition metal, 54 kept their ionisation energies and adiabatic affinity within 0.05 eV (about 0.5% of an ionisation energy), and in none a value changed by over 0.2 eV or only one search found the ion.", "check_in_a_second_code": "Psi4 1.11 repeated ωB97M-V's single points for 56 small molecules drawn at random, from its own first guess and with no search for the electronic state. Of 99 adiabatic ionisation energies and affinities, 88 agree within 0.02 eV (about 0.2% of an ionisation energy, or 1% of an affinity), and 9 differ by over 0.1 eV. In 8 of those Psi4's total energies are the higher, as they would be if it stopped in a higher state. The median difference is 0.3 meV. ", "doubts": ["Some of these results are doubtful; see the notes after them."], "ionisation": {"vertical_ionisation_energy": {"eV": {"ωB97M-V": 11.56, "PBE0-D3(BJ)": 11.39, "r²SCAN-D4": 11.01, "B2GP-PLYP-D3(BJ)": 11.82, "CCSD(T)": 11.48}, "agreement": "They agree on its sign, and span 0.81 eV (7% of ωB97M-V's).", "of_which_eV": {"spin–orbit": -0.32}}, "adiabatic_ionisation_energy": {"eV": {"ωB97M-V": 11.27, "PBE0-D3(BJ)": 11.22, "r²SCAN-D4": 11.19, "B2GP-PLYP-D3(BJ)": 11.09, "CCSD(T)": 11.2}, "agreement": "They agree on its sign, and span 0.18 eV (2% of ωB97M-V's).", "of_which_eV": {"zero-point": 0.03, "spin–orbit": -0.16}}, "the_ion's_relaxation_from_the_neutral's_structure_in_ωB97M-V_eV": -0.49, "the_orbital_that_is_emptied_in_ωB97M-V": {"percent_on": {"O 2p": 63, "Ir 5d": 31, "F 2p": 6}, "rms_radius_Å": 1.4, "without_that_electron_it_is_a": "triplet"}}, "attachment": {"vertical_electron_affinity": {"eV": {"ωB97M-V": 3.56, "PBE0-D3(BJ)": 3.35, "r²SCAN-D4": 3.04, "B2GP-PLYP-D3(BJ)": 3.47, "CCSD(T)": 3.58}, "agreement": "They agree on its sign, and span 0.54 eV (15% of ωB97M-V's).", "of_which_eV": {"spin–orbit": 0.24}}, "adiabatic_electron_affinity": {"eV": {"ωB97M-V": 3.92, "PBE0-D3(BJ)": 3.64, "r²SCAN-D4": 3.39, "B2GP-PLYP-D3(BJ)": 3.78, "CCSD(T)": 3.9}, "agreement": "They agree on its sign, and span 0.53 eV (14% of ωB97M-V's).", "of_which_eV": {"zero-point": 0.03, "spin–orbit": 0.25}}, "anion's_vertical_detachment_energy": {"eV": {"ωB97M-V": 4.29, "PBE0-D3(BJ)": 4.03, "r²SCAN-D4": 3.69, "B2GP-PLYP-D3(BJ)": 4.12, "CCSD(T)": 4.22}, "agreement": "They agree on its sign, and span 0.60 eV (14% of ωB97M-V's).", "of_which_eV": {"spin–orbit": 0.22}}, "the_ion's_relaxation_from_the_neutral's_structure_in_ωB97M-V_eV": -0.32, "the_extra_electron's_orbital_in_the_relaxed_anion_in_ωB97M-V": {"percent_on": {"Ir 5d": 76, "F 2p": 21}, "rms_radius_Å": 1.3, "without_that_electron_it_is_a": "quartet"}}, "breaking": {"a_threshold_is": "The least energy that an electron has to bring, for two parts at rest in their lowest forms. An ion can appear later than that, since no barrier or rate of breaking is calculated, and attachment happens only at the molecule's resonances, which aren't calculated either. A negative threshold means that the step gives out energy. To break a bond into neutrals or an ion pair, an electron usually has to excite the molecule first, which can take several eV more than the energy given. Only the breaks that are listed were calculated, and another, such as one within a ligand or the loss of H2 or HX, may need less.", "breaks": [{"parts": [{"species": "IrF2(OH)", "name": "difluoro(hydroxo)iridium", "spins": {"IrF2(OH)": "triplet", "IrF2(OH)⁺": "doublet", "IrF2(OH)⁻": "doublet"}, "in_ωB97M-V_eV": {"adiabatic ionisation energy": 9.88, "adiabatic electron affinity": 2.65}}, {"species": "F", "name": "fluorine atom", "spins": {"F": "doublet", "F⁺": "triplet", "F⁻": "singlet"}, "in_ωB97M-V_eV": {"adiabatic ionisation energy": 17.43, "adiabatic electron affinity": 3.34}}], "thresholds": [{"bond dissociation energy at 0 K": "IrF3(OH) → IrF2(OH) + F", "eV": {"ωB97M-V": 3.68, "PBE0-D3(BJ)": 3.75, "r²SCAN-D4": 4.14, "B2GP-PLYP-D3(BJ)": 3.69, "CCSD(T)": 3.68}, "agreement": "They agree on its sign, and span 0.46 eV (12% of ωB97M-V's).", "of_which_eV": {"zero-point": -0.08, "spin–orbit": -0.07}}, {"dissociative ionisation": "e⁻ + IrF3(OH) → IrF2(OH)⁺ + F + 2 e⁻", "eV": {"ωB97M-V": 13.57, "PBE0-D3(BJ)": 13.51, "r²SCAN-D4": 13.7, "B2GP-PLYP-D3(BJ)": 13.4, "CCSD(T)": 13.5}, "agreement": "They agree on its sign, and span 0.30 eV (2% of ωB97M-V's).", "of_which_eV": {"zero-point": -0.05, "spin–orbit": -0.18}, "dissociation_energy_of_IrF3(OH)⁺_into_these_in_ωB97M-V_eV": 2.3}, {"dissociative ionisation": "e⁻ + IrF3(OH) → IrF2(OH) + F⁺ + 2 e⁻", "eV": {"ωB97M-V": 21.11, "PBE0-D3(BJ)": 21.18, "r²SCAN-D4": 21.67, "B2GP-PLYP-D3(BJ)": 21.06, "CCSD(T)": 21.01}, "agreement": "They agree on its sign, and span 0.66 eV (3% of ωB97M-V's).", "of_which_eV": {"zero-point": -0.08, "spin–orbit": -0.06}, "dissociation_energy_of_IrF3(OH)⁺_into_these_in_ωB97M-V_eV": 9.85}, {"dissociative attachment": "e⁻ + IrF3(OH) → IrF2(OH)⁻ + F", "eV": {"ωB97M-V": 1.03, "PBE0-D3(BJ)": 1.32, "r²SCAN-D4": 1.83, "B2GP-PLYP-D3(BJ)": 1.11, "CCSD(T)": 1.04}, "agreement": "They agree on its sign, and span 0.80 eV (78% of ωB97M-V's).", "of_which_eV": {"zero-point": -0.1, "spin–orbit": -0.17}, "dissociation_energy_of_IrF3(OH)⁻_into_these_in_ωB97M-V_eV": 4.95}, {"dissociative attachment": "e⁻ + IrF3(OH) → IrF2(OH) + F⁻", "eV": {"ωB97M-V": 0.35, "PBE0-D3(BJ)": 0.53, "r²SCAN-D4": 0.85, "B2GP-PLYP-D3(BJ)": 0.34, "CCSD(T)": 0.34}, "agreement": "They agree on its sign, and span 0.51 eV (146% of ωB97M-V's).", "of_which_eV": {"zero-point": -0.08, "spin–orbit": -0.06}, "dissociation_energy_of_IrF3(OH)⁻_into_these_in_ωB97M-V_eV": 4.27}, {"ion pair": "e⁻ + IrF3(OH) → IrF2(OH)⁺ + F⁻ + e⁻", "eV": {"ωB97M-V": 10.23, "PBE0-D3(BJ)": 10.29, "r²SCAN-D4": 10.41, "B2GP-PLYP-D3(BJ)": 10.05, "CCSD(T)": 10.16}, "agreement": "They agree on its sign, and span 0.36 eV (4% of ωB97M-V's).", "of_which_eV": {"zero-point": -0.05, "spin–orbit": -0.18}}]}, {"parts": [{"species": "IrF3", "name": "iridium trifluoride", "spins": {"IrF3": "triplet", "IrF3⁺": "doublet", "IrF3⁻": "quartet"}, "in_ωB97M-V_eV": {"adiabatic ionisation energy": 10.84, "adiabatic electron affinity": 2.95}}, {"species": "OH", "name": "hydroxyl radical", "spins": {"OH": "doublet", "OH⁺": "triplet", "OH⁻": "singlet"}, "in_ωB97M-V_eV": {"adiabatic ionisation energy": 12.98, "adiabatic electron affinity": 1.7}}], "thresholds": [{"bond dissociation energy at 0 K": "IrF3(OH) → IrF3 + OH", "eV": {"ωB97M-V": 3.13, "PBE0-D3(BJ)": 3.27, "r²SCAN-D4": 3.58, "B2GP-PLYP-D3(BJ)": 3.25, "CCSD(T)": 3.22}, "agreement": "They agree on its sign, and span 0.45 eV (14% of ωB97M-V's).", "of_which_eV": {"zero-point": -0.17, "spin–orbit": -0.16}}, {"dissociative ionisation": "e⁻ + IrF3(OH) → IrF3⁺ + OH + 2 e⁻", "eV": {"ωB97M-V": 13.97, "PBE0-D3(BJ)": 14.01, "r²SCAN-D4": 14.21, "B2GP-PLYP-D3(BJ)": 13.99, "CCSD(T)": 14.05}, "agreement": "They agree on its sign, and span 0.24 eV (2% of ωB97M-V's).", "of_which_eV": {"zero-point": -0.15, "spin–orbit": -0.4}, "dissociation_energy_of_IrF3(OH)⁺_into_these_in_ωB97M-V_eV": 2.7}, {"dissociative ionisation": "e⁻ + IrF3(OH) → IrF3 + OH⁺ + 2 e⁻", "eV": {"ωB97M-V": 16.11, "PBE0-D3(BJ)": 16.22, "r²SCAN-D4": 16.57, "B2GP-PLYP-D3(BJ)": 16.18, "CCSD(T)": 16.14}, "agreement": "They agree on its sign, and span 0.46 eV (3% of ωB97M-V's).", "of_which_eV": {"zero-point": -0.21, "spin–orbit": -0.16}, "dissociation_energy_of_IrF3(OH)⁺_into_these_in_ωB97M-V_eV": 4.84}, {"dissociative attachment": "e⁻ + IrF3(OH) → IrF3⁻ + OH", "eV": {"ωB97M-V": 0.19, "PBE0-D3(BJ)": 0.44, "r²SCAN-D4": 0.81, "B2GP-PLYP-D3(BJ)": 0.3, "CCSD(T)": 0.21}, "agreement": "They agree on its sign, and span 0.62 eV (326% of ωB97M-V's).", "of_which_eV": {"zero-point": -0.2, "spin–orbit": -0.1}, "dissociation_energy_of_IrF3(OH)⁻_into_these_in_ωB97M-V_eV": 4.1}, {"dissociative attachment": "e⁻ + IrF3(OH) → IrF3 + OH⁻", "eV": {"ωB97M-V": 1.43, "PBE0-D3(BJ)": 1.69, "r²SCAN-D4": 1.96, "B2GP-PLYP-D3(BJ)": 1.51, "CCSD(T)": 1.44}, "agreement": "They agree on its sign, and span 0.53 eV (37% of ωB97M-V's).", "of_which_eV": {"zero-point": -0.17, "spin–orbit": -0.16}, "dissociation_energy_of_IrF3(OH)⁻_into_these_in_ωB97M-V_eV": 5.34}, {"ion pair": "e⁻ + IrF3(OH) → IrF3⁺ + OH⁻ + e⁻", "eV": {"ωB97M-V": 12.26, "PBE0-D3(BJ)": 12.43, "r²SCAN-D4": 12.6, "B2GP-PLYP-D3(BJ)": 12.25, "CCSD(T)": 12.27}, "agreement": "They agree on its sign, and span 0.35 eV (3% of ωB97M-V's).", "of_which_eV": {"zero-point": -0.15, "spin–orbit": -0.4}}]}], "notes": ["In ωB97M-V the lowest dissociative ionisation here is e⁻ + IrF3(OH) → IrF2(OH)⁺ + F + 2 e⁻, at 13.57 eV. It's the lowest in the other methods too.", "In ωB97M-V the lowest dissociative attachment here is e⁻ + IrF3(OH) → IrF3⁻ + OH, at 0.19 eV. It's the lowest in the other methods too."]}, "structures": [{"species": "IrF3(OH)", "spin": "quartet", "⟨S²⟩_in_ωB97M-V": 3.76, "spins_relaxed": ["doublet", "quartet", "sextet"], "starts_relaxed": {"by the learned potential": 58, "by DFT": 15}, "in_ωB97X-D3(BJ)": {"parts": [{"part": "Ir", "count": 1, "Hirshfeld_charge_e": 0.64, "Hirshfeld_spin": 2.07}, {"part": "F", "count": 1, "distances_Å": {"Ir–F": 1.835}, "Hirshfeld_charge_e": -0.17, "Hirshfeld_spin": 0.22}, {"part": "F", "count": 2, "distances_Å": {"Ir–F": 1.85}, "Hirshfeld_charge_e": -0.2, "Hirshfeld_spin": 0.19}, {"part": "OH", "count": 1, "distances_Å": {"Ir–O": 1.859}, "Hirshfeld_charge_e": -0.05, "Hirshfeld_spin": 0.33}], "angles_degrees": {"F–Ir–F": [90, 91, 179], "F–Ir–O": [89, 90, 179]}, "zero_point_energy_eV": 0.563, "harmonic_wavenumbers_cm⁻¹": "141 201 233 247 276 469 661 702 716 753 868 3819", "atoms_Å": "Ir 0.000 0.000 0.000; F -0.413 -1.756 -0.335; F 0.455 1.761 0.337; F -1.789 0.481 -0.131; O 1.797 -0.452 0.142; H 2.391 0.286 0.338"}}, {"species": "IrF3(OH)⁺", "spin": "singlet", "spins_relaxed": ["singlet", "triplet", "quintet"], "electronic_energies_of_other_low_spins_over_this_one_eV": {"triplet": {"ωB97M-V": 0.19, "PBE0-D3(BJ)": 0.05, "r²SCAN-D4": -0.17, "B2GP-PLYP-D3(BJ)": 0.48}, "quintet": {"ωB97M-V": 0.42, "PBE0-D3(BJ)": 0.21, "r²SCAN-D4": 0.05, "B2GP-PLYP-D3(BJ)": 0.7}}, "starts_relaxed": {"by the learned potential": 63, "by DFT": 19}, "in_ωB97X-D3(BJ)": {"parts": [{"part": "Ir", "count": 1, "Hirshfeld_charge_e": 1.02}, {"part": "F", "count": 2, "distances_Å": {"Ir–F": 1.794}, "Hirshfeld_charge_e": -0.05}, {"part": "F", "count": 1, "distances_Å": {"Ir–F": 1.855}, "Hirshfeld_charge_e": -0.1}, {"part": "OH", "count": 1, "distances_Å": {"Ir–O": 1.776}, "Hirshfeld_charge_e": 0.18}], "angles_degrees": {"F–Ir–F": [94, 95, 125], "F–Ir–O": [90, 117]}, "zero_point_energy_eV": 0.59, "harmonic_wavenumbers_cm⁻¹": "126 158 190 207 222 723 756 784 793 866 1144 3543", "atoms_Å": "Ir 0.000 0.000 0.000; F -0.674 -1.660 0.091; F 1.745 0.403 0.090; F -0.338 0.383 1.783; O -1.106 1.301 -0.487; H -1.498 1.760 0.295"}}, {"species": "IrF3(OH)⁻", "spin": "triplet", "⟨S²⟩_in_ωB97M-V": 2.01, "spins_relaxed": ["singlet", "triplet"], "electronic_energies_of_other_low_spins_over_this_one_eV": {"singlet": {"ωB97M-V": 0.35, "PBE0-D3(BJ)": 0.33, "r²SCAN-D4": 0.31, "B2GP-PLYP-D3(BJ)": 0.37, "note": "This is a mixture of spins (⟨S²⟩ is 1.00 in ωB97M-V), so the pure singlet's gap may differ much. It's probably about twice as large."}}, "starts_relaxed": {"by the learned potential": 46, "by DFT": 12}, "in_ωB97X-D3(BJ)": {"parts": [{"part": "Ir", "count": 1, "Hirshfeld_charge_e": 0.28, "Hirshfeld_spin": 1.57}, {"part": "F", "count": 2, "distances_Å": {"Ir–F": 1.925}, "Hirshfeld_charge_e": -0.34, "Hirshfeld_spin": 0.08}, {"part": "F", "count": 1, "distances_Å": {"Ir–F": 1.944}, "Hirshfeld_charge_e": -0.35, "Hirshfeld_spin": 0.06}, {"part": "OH", "count": 1, "distances_Å": {"Ir–O": 1.909}, "Hirshfeld_charge_e": -0.25, "Hirshfeld_spin": 0.18}], "angles_degrees": {"F–Ir–F": [90, 92, 177], "F–Ir–O": [87, 91, 177]}, "zero_point_energy_eV": 0.529, "harmonic_wavenumbers_cm⁻¹": "135 183 201 243 249 422 473 571 595 660 995 3812", "atoms_Å": "Ir 0.000 0.000 0.000; F -0.436 -1.831 -0.404; F 0.507 1.814 0.481; F -1.865 0.468 -0.118; O 1.863 -0.417 0.014; H 2.315 0.398 0.267"}}], "notes_on_the_results": {"doubts": ["The spin–orbit shift, which is only rough for a transition metal's ions, is 0.40 eV for e⁻ + IrF3(OH) → IrF3⁺ + OH + 2 e⁻ (and over 0.3 eV for the vertical ionisation energy and 1 more threshold).", "The methods disagree on the spin of IrF3(OH)⁺: the triplet is lower in r²SCAN-D4, by up to 0.17 eV. The relaxed IrF3(OH)⁺ is taken as the singlet in every method.", "The methods disagree on the spin of IrF3⁺: the quartet is lower in PBE0-D3(BJ) and r²SCAN-D4, by up to 0.18 eV. The relaxed IrF3⁺ is taken as the doublet in every method.", "The doublet of IrF3⁻ lies too close to its quartet to be sure of its spin.", "In ωB97M-V, IrF3(OH)⁺ at the neutral's structure is a mixture of spins (⟨S²⟩ is 2.34, against 2.00 for a pure triplet), and no energy is corrected for that."]}, "run_times": ["search over shapes, conformers and spins, with the learned potential OrbMol-v2, 2 runs (5 to 6 atoms): 30 to 33 s each on 4 vCPUs (AMD EPYC).", "ωB97X-D3(BJ) relaxations of a neutral species, with its vibrations, and its single points in four functionals and with spin–orbit coupling, and its ions at that structure, its Hartree–Fock orbitals and its dipole in small fields, in PySCF, 5 runs (1 to 6 atoms): 14 to 1,769 s each on 4 vCPUs (AMD EPYC).", "CCSD(T) in a quadruple-zeta basis, in PySCF, 18 runs (4 to 6 atoms): 264 to 2,279 s each on 16 vCPUs (AMD EPYC, Intel Xeon).", "search over the ions' shapes, conformers and spins, with the learned potential OrbMol-v2, 3 runs (4 to 6 atoms): 24 to 56 s each on 4 vCPUs (AMD EPYC, Intel Xeon).", "ωB97X-D3(BJ) relaxations of a cation, with its vibrations, and its single points in four functionals and with spin–orbit coupling, in PySCF, 5 runs (1 to 6 atoms): 10 to 1,547 s each on 4 vCPUs (AMD EPYC).", "ωB97X-D3(BJ) relaxations of an anion, with its vibrations, and its single points in four functionals and with spin–orbit coupling, in PySCF, 5 runs (1 to 6 atoms): 13 to 1,966 s each on 4 vCPUs (AMD EPYC).", "CCSD(T) in a quadruple-zeta basis, in PySCF, 6 runs (1 to 2 atoms): 7 to 8 s each on 4 vCPUs (AMD EPYC)."]}